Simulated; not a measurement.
{"step": "N• + H₂ → N–H + H", "site": "a dangling bond on N, backed by two Si", "place": "3.3 Å into the amorphous Si₃N₄ from interface 1, the Ga face, (0001), of GaN under Si₃N₄", "stack": "Si₃N₄ on the polar faces of GaN", "series": ["the step X• + H₂ → X–H + H (X is the site's own atom), at the dangling bonds in a stack of Si₃N₄ on the polar faces of GaN", "X• + H₂ → X–H + H (X is the site's own atom), at the dangling bond that H170 leaves in a stack of Si₃N₄ on the polar faces of Al₀.₂₅Ga₀.₇₅N, and in stacks of the same bonding, by the channel's share of Al"], "model": "The clean cell has 292 atoms and is 11.5 × 11.5 Å in the plane. It repeats 12 Å of GaN and 11 Å of amorphous Si₃N₄, with no vacuum. In the plane the GaN has r²SCAN's lattice constant (a = 3.184 Å). The film is one small network of about 3.0 g/cm³, which stands in for the glass. 10% of its atoms are H, which its band edges and permittivity leave out. Interface 1 has 13 Ga–N bonds to the film. Interface 2 has seven N–Si bonds to the film, with three threefold N atoms left unbonded to it. Both faces' bonding was chosen by counting electrons, to fill every bond and to offset the crystal's polarisation. In r²SCAN the highest filled level, which lies mostly on N in the film, is 0.4 eV over the channel's valence edge. The cell has one twofold N atom, five fourfold N atoms and one fivefold Si atom. The cell is one of 48 networks that were annealed by switching bonds under a model of springs, with 21 H atoms on chosen sorts of site. The learned potential PET-MAD relaxed the lowest, and r²SCAN chose among eight for a low energy, a clean gap, a small field in the channel and a usual density. The cell was aged until 47 anneals and pushes with PET-MAD proposed nothing that r²SCAN put 0.01 eV lower. r²SCAN then relaxed its atoms and its period. A real interface has many local structures, and this is only one.", "method": "Plane-wave PAW DFT in our DFT code, with waves that fade out about a cutoff of 510 eV and end at 561, the one k-point (¼, ¼, ¼) and 0.01 eV of Gaussian smearing. A model of springs sketched routes for this step, with its possible partners and the sides from which they meet. A learned potential followed those, and proposed 2 routes. The meta-GGA r²SCAN took a single point at each one's top, and relaxed the ends of each, with all atoms free in a fixed lattice. It ran a climbing-image nudged elastic band of five inner images on 2 of them, and the one with about the lowest top is given, with a preference for the named bonds and for low ends. The screened hybrid HSE06 then relaxed that route's ends and band again. The values in the double range-separated hybrid HISS and the long-range corrected hybrid LC-ωPBE are single points on HSE06's structures. The values in r²SCAN+rVV10 and the GGA RPBE are single points on r²SCAN's structures. The periodic images of each stage's fitted dipole are removed by this study's own model of layered dielectrics. Every functional's start, top and end were solved with a search for lower electronic states. This is one step at one site of one model, and another mechanism can be lower. The energies have no vibrations, tunnelling or temperature.", "known_errors": "Against 10 measured activation energies of H₂'s reaction with dangling bonds and of the H's loss, with zero-point terms, HSE06 was 0.35 eV off on average (16% of their size). That missed our marks, but beat predicting no change between like cases. The others' mean misses were: HISS 0.36 eV (17%), r²SCAN 0.39 eV (18%). At the Si and Ge of a channel, its barriers counted from H₂ in the gas were on average 0.33 eV too low (21%), and its energies to free an H atom 0.48 eV too high (18%). Some of the measured barriers count from H₂ dissolved in the oxide, which could move that first error by 0.1 eV (6%) either way. Those are all in Si, SiGe, SiC or SiO₂, and no other material's, passivant's or step's energy was checked. In 162 cases drawn at random, a wider search from another seed found a top over 0.1 eV lower in r²SCAN for 11, by up to 1.05 eV (65% of its barrier). In 124 cases, VASP's r²SCAN barrier on the same structures differed by 0.01 eV on average (0.9%). A site alone was relaxed once from the clean stack's structure, with no search for lower forms. ", "conventions": "The reaction energy is the end's less the start's. Each is this route's own local minimum, with the reactants or the products side by side, and their lowest form can lie well under it. Atoms keep their numbers in the clean stack, but for added ones and the site's own H, which follow those, and z runs across the layers. Each near atom is given in one periodic image, so a bond may cross the cell's edge. An IAO charge is an atom's charge in our DFT code's intrinsic atomic orbitals.", "bonds_in_HSE06": {"broken": ["H293–H294"], "formed": ["N169–H293"]}, "barrier_eV": {"HSE06": 0.24, "HISS": 0.37, "LC-ωPBE": 0.33, "r²SCAN": 0.2, "r²SCAN+rVV10": 0.19, "RPBE": 0.15}, "reverse_barrier_eV": {"HSE06": 0.81, "HISS": 0.97, "LC-ωPBE": 1.03, "r²SCAN": 0.69, "r²SCAN+rVV10": 0.7, "RPBE": 0.48}, "reaction_energy_eV": {"HSE06": -0.57, "HISS": -0.6, "LC-ωPBE": -0.71, "r²SCAN": -0.49, "r²SCAN+rVV10": -0.51, "RPBE": -0.33}, "eV over the neutral dangling bond alone and H₂ in the gas": {"start": {"HSE06": 0.51, "HISS": 0.43, "LC-ωPBE": 0.49, "r²SCAN": 0.45, "r²SCAN+rVV10": 0.34, "RPBE": 0.82}, "top": {"HSE06": 0.74, "HISS": 0.81, "LC-ωPBE": 0.82, "r²SCAN": 0.65, "r²SCAN+rVV10": 0.52, "RPBE": 0.98}, "end": {"HSE06": -0.06, "HISS": -0.17, "LC-ωPBE": -0.21, "r²SCAN": -0.04, "r²SCAN+rVV10": -0.18, "RPBE": 0.49}}, "eV over the neutral passivated site alone and a free H atom": {"start": {"HSE06": 0.76, "HISS": 0.77, "LC-ωPBE": 0.89, "r²SCAN": 0.49, "r²SCAN+rVV10": 0.42, "RPBE": 0.68}, "top": {"HSE06": 1.0, "HISS": 1.14, "LC-ωPBE": 1.22, "r²SCAN": 0.69, "r²SCAN+rVV10": 0.6, "RPBE": 0.83}, "end": {"HSE06": 0.19, "HISS": 0.17, "LC-ωPBE": 0.19, "r²SCAN": 0.0, "r²SCAN+rVV10": -0.1, "RPBE": 0.35}}, "reaction_energy_between_the_separated_parts_eV": {"HSE06": -0.25, "HISS": -0.34, "LC-ωPBE": -0.4, "r²SCAN": -0.04, "r²SCAN+rVV10": -0.08, "RPBE": 0.15}, "agreement_of_the_functionals": {"spread_of_the_barrier": "0.22 eV, or 92% of HSE06's barrier", "all_give_the_reaction_energy_one_sign": true}, "paths": {"HSE06": {"distance_along_it_angstrom": [0.0, 0.63, 1.23, 1.77, 2.39, 3.1, 3.69], "uncorrected_energy_eV": [0.0, 0.02, 0.09, 0.24, -0.3, -0.5, -0.57], "lengths_angstrom": {"N169–H293": [2.06, 1.97, 1.85, 1.41, 1.02, 1.01, 1.01], "H293–H294": [0.74, 0.74, 0.75, 0.84, 1.59, 2.07, 2.29]}}, "r²SCAN": {"distance_along_it_angstrom": [0.0, 0.55, 0.8, 1.61, 2.2, 2.94, 3.49], "uncorrected_energy_eV": [0.0, 0.02, 0.03, 0.2, -0.23, -0.42, -0.49], "lengths_angstrom": {"N169–H293": [2.05, 1.97, 1.92, 1.4, 1.02, 1.01, 1.01], "H293–H294": [0.74, 0.74, 0.74, 0.85, 1.55, 2.08, 2.28]}}}, "hydrogen's_vibrations_in_r²SCAN": {"moving_atoms_with_all_others_held": ["H293", "H294"], "harmonic_modes_per_cm": {"start": [249, 292, 373, 534, 745, 4364], "top": ["883i", 254, 328, 882, 976, 2308], "end": [215, 285, 488, 717, 1035, 3404], "H₂ in the gas": [4437]}, "zero_point_energy_to_add_eV": {"barrier": {"H": -0.112, "D": -0.079}, "top_over_H₂_in_the_gas": {"H": 0.02, "D": 0.01}, "reverse_barrier": {"H": -0.087, "D": -0.061}, "reaction_energy": {"H": -0.026, "D": -0.018}}}, "rates": {"about": "Estimates as (kT/h) exp(−barrier/kT), with any zero-point term above, and with no entropy or tunnelling. They are for atoms that already lie as at that end, so the supply of a reactant isn't in them. A barrier under 0.15 eV has none, nor has a path with no top between its ends, or an end that is held or that lies over a dip. The isotope ratio is from the harmonic partition functions of the modes above. An error of 0.1 eV is a factor of 18 at 125 °C, and of 6 at 400 °C.", "forward at 125 °C": {"log10_per_second": {"HISS": 9.7, "LC-ωPBE": 10.2}, "spread_in_decades": 0.5, "rate_over_that_with_D_for_every_moving_H": 3.5}, "forward at 400 °C": {"log10_per_second": {"HISS": 11.2, "LC-ωPBE": 11.5}, "spread_in_decades": 0.3, "rate_over_that_with_D_for_every_moving_H": 2.5}, "reverse at 125 °C": {"log10_per_second": {"HSE06": 3.8, "HISS": 1.7, "LC-ωPBE": 1.0, "r²SCAN": 5.3, "r²SCAN+rVV10": 5.2, "RPBE": 7.9}, "spread_in_decades": 6.9, "rate_over_that_with_D_for_every_moving_H": 2.6}, "reverse at 400 °C": {"log10_per_second": {"HSE06": 7.7, "HISS": 6.5, "LC-ωPBE": 6.1, "r²SCAN": 8.6, "r²SCAN+rVV10": 8.6, "RPBE": 10.2}, "spread_in_decades": 4.1, "rate_over_that_with_D_for_every_moving_H": 2.0}}, "electrons_in_HSE06": {"gap of GaN, eV": 3.21, "start": {"iao_charges": {"H293": 0.0, "H294": -0.03, "N169": -0.8}, "hirshfeld_spins": {"N169": 0.68}, "localised orbitals over the valence edge of GaN": [{"eV": 2.19, "spin": "down", "filling": 0.0, "largest_shares": {"N169": 0.63}}]}, "top": {"iao_charges": {"H293": 0.09, "H294": 0.0, "N169": -0.87}, "hirshfeld_spins": {"N169": 0.49, "H294": 0.2}, "localised orbitals over the valence edge of GaN": [{"eV": 2.15, "spin": "down", "filling": 0.0, "largest_shares": {"N169": 0.43, "H294": 0.22, "H293": 0.08}}]}, "end": {"iao_charges": {"H293": 0.3, "H294": -0.03, "N169": -1.02}, "hirshfeld_spins": {"H294": 0.67}, "localised orbitals over the valence edge of GaN": [{"eV": 4.46, "spin": "down", "filling": 0.0, "largest_shares": {"H294": 0.34}}]}}, "ends_in_HSE06": {"start": [{"atom": "H293", "bonds_angstrom": {"H294": 0.743}}, {"atom": "H294", "bonds_angstrom": {"H293": 0.743}}, {"atom": "N169", "bonds_angstrom": {"Si208": 1.69, "Si199": 1.694}, "bond_angles_degrees": [112.2]}], "end": [{"atom": "H293", "bonds_angstrom": {"N169": 1.01}}, {"atom": "H294", "bonds_angstrom": {}}, {"atom": "N169", "bonds_angstrom": {"H293": 1.01, "Si208": 1.683, "Si199": 1.703}, "bond_angles_degrees": [111.2, 111.7, 119.1]}]}, "near_atoms_in_HSE06_angstrom": {"start": {"H294": [-0.69, 0.76, -0.09], "H293": [-0.02, 0.42, -0.09], "H178": [-1.03, -1.68, 0.54], "N169": [1.89, 0.58, -0.83], "N177": [-1.78, -1.4, 1.18], "H158": [-0.87, -0.35, -2.45], "H166": [-0.63, 2.37, 1.34], "Si191": [-2.91, -0.4, 0.44], "N236": [-2.78, 1.1, -0.47], "Si231": [1.44, -2.03, -1.84], "Si208": [1.8, 0.86, -2.49], "Si165": [0.51, 2.25, 2.25], "Si199": [3.27, -0.3, -0.4], "N280": [2.69, -1.91, -0.64], "N266": [1.52, -0.77, -2.98], "N243": [0.7, 2.04, -2.93], "N287": [1.98, 2.68, 1.56], "N264": [3.67, 0.47, 1.05], "N262": [1.05, 4.12, -0.7], "Si225": [2.37, 3.81, 0.35], "N151": [3.42, 1.47, -2.98], "N275": [3.65, 3.02, -0.55], "N185": [4.66, -0.37, -1.42], "H152": [4.08, 0.8, -2.55]}, "top, those over 0.1 Å from the start": {"H294": [0.0, 0.0, 0.0], "H293": [0.7, 0.38, -0.26], "N169": [1.93, 0.79, -0.82]}, "end, those over 0.1 Å from the start": {"H294": [-0.36, 0.36, -0.19], "H293": [1.69, 1.39, -0.2]}}, "other_routes_in_r²SCAN": ["Its top lies 0.19 eV over the given one's."], "in_a_second_code_eV": {"about": "r²SCAN single points on the same structures, over the start and uncorrected.", "VASP 6.6.1": {"top": 0.2, "end": -0.49}, "our DFT code": {"top": 0.2, "end": -0.49}}, "run_times": ["r²SCAN relaxation in our DFT code (292 atoms): 60 s on 16 vCPUs (AMD EPYC).", "r²SCAN single point with a search for lower states in our DFT code, 5 runs (291 to 293 atoms): 124 to 729 s each on 16 vCPUs (AMD EPYC, AMD EPYC 9755, Intel Xeon).", "searches for saddles and their ends with a learned potential, and not DFT (293 atoms): 36 s on one shared H100.", "r²SCAN single point in our DFT code, 2 runs (293 atoms): 239 to 269 s each on 16 vCPUs (Intel Xeon).", "r²SCAN relaxation of a reaction's end in our DFT code, 5 runs (291 to 293 atoms): 186 to 652 s each on 16 vCPUs (AMD EPYC, Intel Xeon).", "r²SCAN elastic band in our DFT code, 2 runs (293 atoms): 2,194 to 3,956 s each on 32 vCPUs (Intel Xeon).", "HSE06 relaxation in our DFT code (292 atoms): 520 s on 16 vCPUs (AMD EPYC).", "HSE06 single point with a search for lower states in our DFT code (292 atoms): 599 s on 32 vCPUs (AMD EPYC).", "HSE06 relaxation of a reaction's end in our DFT code, 2 runs (293 atoms): 948 to 1,260 s each on 32 vCPUs (AMD EPYC 9755, Intel Xeon).", "HSE06 elastic band in our DFT code (293 atoms): 16,886 s on 32 vCPUs (Intel Xeon).", "HSE06 single point with a search for lower states in our DFT code, 4 runs (291 to 293 atoms): 41 to 52 s each on one H100.", "HSE06 relaxation of a reaction's end in our DFT code (291 atoms): 32 s on one H100.", "HISS single point with a search for lower states in our DFT code, 4 runs (291 to 293 atoms): 55 to 61 s each on one H100.", "HISS single point with a search for lower states in our DFT code (292 atoms): 620 s on 32 vCPUs (AMD EPYC).", "RPBE single point with a search for lower states in our DFT code, 5 runs (291 to 293 atoms): 113 to 497 s each on 16 vCPUs (AMD EPYC, AMD EPYC 9755).", "r²SCAN+rVV10 single point with a search for lower states in our DFT code, 5 runs (291 to 293 atoms): 159 to 578 s each on 16 vCPUs (AMD EPYC, AMD EPYC 9755, Intel Xeon 6975P-C).", "LC-ωPBE single point with a search for lower states in our DFT code, 4 runs (291 to 293 atoms): 79 to 107 s each on one H100.", "LC-ωPBE single point with a search for lower states in our DFT code (292 atoms): 79 s on one H200.", "r²SCAN displacements of hydrogen in our DFT code, 3 runs (293 atoms): 840 to 1,785 s each on 16 vCPUs (AMD EPYC, Intel Xeon, Intel Xeon 6975P-C)."]}